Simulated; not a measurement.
{"formula": "Ca2Ir4Ge3Si", "space_group": "P-4m2", "property": "electric field gradients and quadrupole couplings", "method": {"name": "r²SCAN", "program": "dft", "known_error": "These runs use's own PAW data, which differ from the ground state's."}, "notes": ["The gradients are for atoms at rest. Vzz is the tensor's principal value of largest size. A coupling is the size of eQVzz/h, for the isotope's tabulated quadrupole moment Q (Stone, IAEA, INDC(NDS)-0833, 2021). A site's number counts its element's sites in the structure's order.", "Spin–orbit coupling is left out, which can move the gradients at and beside Ir. In our tests it moved some heavy elements' by next to nothing, and Bi's in Bi₂Se₃ by over half."], "caution": "Some of these results are doubtful; see the notes after them.", "structure": {"cell": {"a": 4.166, "c": 10.187}, "sites": [["Ca", "2g", 0, 0.5, 0.2499], ["Ir", "1a", 0, 0, 0], ["Ir", "1b", 0.5, 0.5, 0], ["Ir", "2g", 0, 0.5, 0.6254], ["Ge", "1c", 0.5, 0.5, 0.5], ["Ge", "2g", 0, 0.5, 0.8695], ["Si", "1d", 0, 0, 0.5]], "relaxed_in": "r²SCAN", "starting_structure": "a calculated one from the Alexandria database"}, "values": {"sites": {"Ca": {"Vzz_1e21_V_per_m2": 0.67, "asymmetry": 0.29, "isotope": "43Ca", "quadrupole_coupling_size_MHz": 0.663, "highest_NQR_line_MHz": 0.141}, "Ir1": {"Vzz_1e21_V_per_m2": 16.2, "asymmetry": 0.0, "Vzz_axis": "along c", "isotope": "191Ir", "quadrupole_coupling_size_MHz": 320, "highest_NQR_line_MHz": 160}, "Ir2": {"Vzz_1e21_V_per_m2": 16.2, "asymmetry": 0.0, "Vzz_axis": "along c", "isotope": "191Ir", "quadrupole_coupling_size_MHz": 320, "highest_NQR_line_MHz": 160}, "Ir3": {"Vzz_1e21_V_per_m2": -12.1, "asymmetry": 0.17, "Vzz_axis": "along c (towards a neighbouring Ge)", "isotope": "191Ir", "quadrupole_coupling_size_MHz": 239, "highest_NQR_line_MHz": 120}, "Ge1": {"Vzz_1e21_V_per_m2": -5.45, "asymmetry": 0.0, "isotope": "73Ge", "quadrupole_coupling_size_MHz": 25.8, "highest_NQR_line_MHz": 4.31}, "Ge2": {"Vzz_1e21_V_per_m2": -4.64, "asymmetry": 0.0, "isotope": "73Ge", "quadrupole_coupling_size_MHz": 22.0, "highest_NQR_line_MHz": 3.66}, "Si": {"Vzz_1e21_V_per_m2": -2.23, "asymmetry": 0.0}}}, "ground_state": {"method": "r²SCAN", "program": "dft", "energy_above_hull_meV_per_atom": 61, "magnetic_order": "none"}, "notes_on_the_results": {"notes": ["By Löwdin's projections in the DFT code, Ir1's d orbitals hold 8.13 electrons, and dxy + dx²−y² − (dxz + dyz)/2 − dz² is −0.23, with z along the axis of Vzz; Ir2's d orbitals hold 8.13 electrons, and dxy + dx²−y² − (dxz + dyz)/2 − dz² is −0.23, with z along the axis of Vzz; Ir3's d orbitals hold 8.19 electrons, and dxy + dx²−y² − (dxz + dyz)/2 − dz² is +0.02, with z along the axis of Vzz. These counts move charge from anions to cations, so they compare only between sites with like neighbours, and to about 0.03 electron. A positive imbalance makes Vzz more positive, but uneven p orbitals, which aren't counted, often outweigh it.", "The gradient at Ir1, Ir2 and Ir3 is less sure than the known error says.", "At Ca, Ge1, Ge2 and Si, a coarser mesh of k-points may change the gradient by up to a quarter, or by 0.04 × 10²¹ V/m² where it is small."]}, "run_times": {"this_property": ["r²SCAN single point with electric field gradients (10 atoms, 2,250 k-points): 1.8 min on 4 vCPUs (Intel Xeon).", "r²SCAN single point with electric field gradients on a coarser k-mesh as a check (10 atoms, 1,024 k-points): 85 s on 4 vCPUs (Intel Xeon).", "r²SCAN single point (10 atoms, 486 k-points): 43 s on 4 vCPUs (AMD EPYC).", "Together these used 16 vCPU-minutes."]}}